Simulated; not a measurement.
{"formula": "RbSnP2S7", "space_group": "C2", "property": "effective masses", "method": {"name": "r²SCAN+rVV10 without spin–orbit coupling or phonons, as the bare bands' conductivity masses, averaged over each edge's carriers at 300 K", "program": "The DFT code and BoltzTraP2 26.3.1", "known_error": "Our tests don't cover masses that fail their checks, or that are from a gap under 0.1 eV."}, "notes": ["Carrier masses, by BoltzTraP2 on the DFT code's bands in r²SCAN+rVV10 without spin–orbit coupling, whose gap is 0.09 eV. They are averaged over the carriers in all of a band edge's valleys at 300 K, with one relaxation time. The figures in these notes are only a guide, and aren't given as values.", "Values are capped at 50 mₑ. A heavier mass is only rough, and the interpolation's noise can make it far too light.", "The remaining notes are on the crystal's structure and ground state.", "r²SCAN+rVV10 can choose the wrong magnetic order, or give one to a crystal that really has none."], "caution": "Some of these results are doubtful; see the notes after them.", "values": {"electron_mass_mₑ": null, "hole_mass_mₑ": null}, "structure": {"cell": {"a": 8.852, "b": 10.077, "c": 6.363, "beta": 98.4}, "sites": [["Rb", "2a", 0, 0, 0], ["Sn", "2b", 0, 0.6102, 0.5], ["P", "4c", 0.1931, 0.2663, 0.5943], ["S", "2b", 0, 0.139, 0.5], ["S", "4c", 0.1333, 0.4223, 0.7632], ["S", "4c", 0.1729, 0.6498, 0.1946], ["S", "4c", 0.2083, 0.7997, 0.6666]], "relaxed_in": "r²SCAN+rVV10", "starting_structure": "a calculated one from the Alexandria database"}, "ground_state": {"method": "r²SCAN+rVV10", "program": "dft", "energy_above_hull_meV_per_atom": 45, "magnetic_order": "antiferromagnetic"}, "notes_on_the_results": {"notes": ["Electrons: 1.83 mₑ at 17° from the normal to the bc plane, 4.45 at 17° from c and 7.13 along b, with a harmonic mean of 3.29. Their density-of-states mass, with all bands and valleys, is 3.39 mₑ. At the edge's own wavevector, the next band of its spin lies 1.76 eV higher. Among the states within 0.1 eV of the edge, that vertical distance falls to about 1.39 eV.", "Holes: 0.82 mₑ along b, 2.27 along a and 54 normal to the ab plane, with a harmonic mean of 1.78. Their density-of-states mass, with all bands and valleys, is 4.00 mₑ. At the edge's own wavevector, the next band of its spin lies 1.58 eV lower. Among the states within 0.1 eV of the edge, that vertical distance falls to about 1.35 eV.", "The magnetic cell is twice as large as the crystal's primitive cell. That folds the bands, so the next band can be the same one, brought from another wavevector.", "With a gap under 0.1 eV the masses are unsure, since a slight error in the levels could close it, or change a light mass greatly.", "The remaining notes are on the crystal's structure and ground state.", "The crystal's relaxation moved far from the starting structure.", "In r²SCAN+rVV10, a gap as narrow as this crystal's is often half the real one, or less."]}, "run_times": {"this_property": ["r²SCAN+rVV10 single point with band energies, 5 runs (22 atoms, 192 k-points, spin-polarised): from 2.1 min (bands at 32 k-points) to 7.5 min (bands at 261 k-points) on 16 vCPUs (Intel Xeon), summing to 24 min.", "BoltzTraP2, band interpolation and Boltzmann transport (22 atoms, 4 bands, 495 irreducible k-points): 6 s on 4 vCPUs (AMD EPYC).", "Together these used 6.4 vCPU-hours."]}}